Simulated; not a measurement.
{"formula": "CsSm(CO3)2", "space_group": "C2/c", "property": "point defect", "of": {"defect": "interstitial Sm"}, "method": {"name": "r²SCAN supercell at one k-point, searched from several starting structures in PBEsol, relaxed in VASP, given its energies by single points in our DFT code, corrected for its size, and set against HSE06's band edges, with the 4f electrons of Sm held in the core, as many as Sm³⁺ has", "program": "VASP 6.6.1 for the supercells' structures, with our DFT code for their energies, our DFT code for the band edges and the permittivity, and pydefect 0.10.1 for the correction", "known_error": "This sort of defect wasn't checked systematically, but donors' levels deeper than 0.1 eV were 0.4 eV from measured ones on average, and anion vacancies' 0.6 eV; any level at which the 4f shell of Sm gains or loses an electron is missing, and so is any charge that needs one; formation energies were 0.5 eV off for Schottky and Frenkel pairs, nearly all in halides, and a like calculation of neutral oxygen vacancies was 0.8 eV off. All those tests but the oxygen vacancies' had VASP's energies for the supercells, and not our DFT code's. The cells weren't relaxed again in our DFT code, which would usually change the energies only slightly. A capture's relaxation and emission peak are more sensitive to that."}, "notes": ["Charges from +3 to +1 were calculated, in a supercell of 80 atoms whose images lie 9.5 Å apart. There, at one mean-value k-point, away from Γ, VASP relaxed eight defect structures with PBEsol, and then, with r²SCAN, the best at each charge that the defect held. A relaxation stops, often at its first step in the second functional, once it is predicted to gain under 4 meV more in the first or 8 meV in the second, and that gain is counted. One that runs out of steps may have up to 50 meV left. The size correction (after Kumagai and Oba) uses a static permittivity of 7.7 to 8.0 by axis.", "Aligned by the mean electrostatic potential, HSE06's valence-band top lies 0.86 eV below r²SCAN's, and its conduction-band bottom 0.42 eV above r²SCAN's, whose gap is 4.76 eV with the supercell's settings. The 4f electrons of Sm are held in the core, so any band edge, level or trapping that they would bring is left out. Unless it is said below, a deep level stays put while those edges move, so its depth changes by that edge's shift.", "The remaining notes are on the crystal's structure and ground state.", "Sm is calculated as trivalent, with its 4f electrons held in the core, so their moment and levels are left out. Its PAW file is pslibrary's, regenerated with an added f projector that was set by agreement with VASP.", "Sm's empty 4f level may really lie below the conduction band, and narrow the gap.", "The gap in r²SCAN is usually too narrow, unless a real 4f level lies inside it."], "caution": "Some of these results are doubtful; see the notes after them.", "structure": {"cell": {"a": 9.132, "b": 9.396, "c": 7.411, "beta": 111.13}, "sites": [["Cs", "4e", 0, 0.1, 0.25], ["Sm", "4e", 0, 0.5951, 0.25], ["C", "8f", 0.2207, 0.3739, 0.2401], ["O", "8f", 0.0855, 0.3811, 0.0971], ["O", "8f", 0.1779, 0.2202, 0.753], ["O", "8f", 0.2438, 0.4671, 0.3742]], "relaxed_in": "r²SCAN", "starting_structure": "a calculated one from the Alexandria database"}, "values": {"host_band_gap_eV": 6.05, "stable_charges": [3, 1], "further_charges_may_be_stable": true, "transition_levels": [{"charges": "+3/+1", "above_valence_band_eV": 3.54, "below_conduction_band_eV": 2.5}], "formation_energy_with_fermi_level_at_valence_band_top_eV": {"+3": -4.2, "+2": -0.63, "+1": 2.88}, "formation_energy_with_fermi_level_in_mid_gap_eV": 4.87, "growth_for_these_energies": {"favours_the_defect": "most", "chemical_potentials_from_elements_at_0_K_eV": {"Sm": -5.55}, "in_equilibrium_with": ["elemental C", "solid Cs₂CO₃ from the Materials Project", "solid Sm₂O₂(CO₃) (structure by analogy)"]}, "opposite_growth": {"chemical_potentials_from_elements_at_0_K_eV": {"Sm": -9.33}, "in_equilibrium_with": ["O₂ gas at 1000 K and 1 bar", "solid CO₂ from the Materials Project", "solid Cs₂C₂O₅ from our own calculations"], "adds_to_formation_energy_eV": 3.78}, "capture_of_a_carrier": {"charge_before": 1, "captures": "hole", "zero_phonon_line_eV": 3.52, "relaxation_energy_eV": null, "mean_phonon_energy_meV": null, "huang_rhys_factor": null, "classical_barrier_to_nonradiative_capture_eV": null, "emission_peak_if_radiative_eV": null, "emission_width_at_300_K_eV": null}}, "ground_state": {"method": "r²SCAN", "program": "our DFT code", "energy_above_hull_meV_per_atom": 13, "magnetic_order_without_4f_moments": "none"}, "notes_on_the_results": {"notes": ["The formation energies and levels are from single points in our DFT code with r²SCAN, at the same k-point, on the structures that VASP relaxed: the perfect cell's and the defect's at charges of +3, +2 and +1. The elements' energies are our DFT code's too, as the chemical potentials are. The structures, the spins, the orbitals that decide which states count, the band masses and the relaxation that follows a capture are VASP's. So are r²SCAN's own gap and band edges above, and the energy by which the perfect crystal traps a carrier, which therefore compares only roughly with the energies here. Our DFT code holds the 4f electrons of Sm in the core too, with an f projector that was set by agreement with VASP.", "The level (+3/+1) takes more than one electron at once, but there the charge +2 lies 0.02 eV higher, so near that a negative U isn't shown. It isn't known whether the defect can turn negative.", "At a charge of +3, it has 7 O at 2.23 to 2.50 Å, and one Cs atom has moved 1.0 Å away from it. At a charge of +1, it has 6 O at 2.30 to 2.57 Å and 1 C at 2.32 Å, and 2 Cs atoms have moved 0.6 to 0.8 Å away from it.", "From its element at 0 K, whatever else that would form, it costs 5.55 eV less.", "At a charge of +1 the defect can capture a hole from the valence-band top, which frees 3.52 eV. The energy that the atoms then give to phonons is too sensitive to the small forces that were left on the initial structure, so it isn't given, and nor is what follows from it. Any error in HSE06's gap passes into these energies. This capture is at the level (+2/+1), 3.52 eV above the valence-band top and 2.53 eV below the conduction-band bottom. That isn't among the levels above, since the state at a charge of +2 misses being stable by 0.02 eV where it comes nearest. In that state, with one unpaired electron and 61% of the atoms' spin on one Sm and one C, it has 6 O at 2.28 to 2.52 Å and 1 C at 2.52 Å, and 2 Cs atoms have moved 0.6 to 0.8 Å away from it. Transitions within Sm's own d or f shells weren't calculated. The hole is taken from its band's edge, though by this method it first traps itself in this crystal, by 0.92 eV, which would lower the zero-phonon line by as much.", "These further numbers aren't settled. With a calculated band mass of 1.1 free-electron masses, a hydrogen-like model would bind the electron at a charge of 0 by roughly 0.24 eV.", "No charge more negative than +1 was calculated. The defect may rearrange again to take more carriers, so which of those are stable isn't known.", "These numbers aren't settled, and are only for information. With the Fermi level at the valence-band top, the formation energy came out at 8.69 eV or less at a charge of 0. A bound isn't a run's energy, but that of the next charge with a weakly bound carrier added.", "O₂ is taken as no richer than at 1000 K and 1 bar, and all else is at 0 K. With the Fermi level less than 1.40 eV above the valence-band top its energy is below zero, so it would form until it had pushed the Fermi level back.", "The size correction reaches 2.5 eV, so the energy at a charge of +3 is less sure. Each charge's spin was chosen at a k-point that splits degenerate levels, and in PBEsol unless another came close there, so a higher one may be the true one. Only its likeliest places were calculated, so a lower one may have been missed. Only the nearest neighbours are listed, so longer bonds may be left out. HSE06 often makes so wide a gap too narrow, by a few tenths of an eV or, in the widest, by over 2 eV, so levels may lie further from one edge or both than is given, and one just inside the true gap may be missed. The edges' error also passes into the formation energies of charged states, and of those with a shallow or localised carrier.", "The remaining notes are on the crystal's structure and ground state.", "The crystal lies 13 meV per atom above another structure of this formula, one built by analogy with a form of CsPrC₂O₆, in space group P-1."]}, "run_times": {"this_property": ["Our DFT code, r²SCAN single point (20 atoms, 36 k-points): 16 s on 4 vCPUs (Intel Xeon).", "Our DFT code, HSE06 single point with band energies (20 atoms, 18 k-points, bands at 1 k-point): 37 s on 16 vCPUs (AMD EPYC).", "Our DFT code, r²SCAN single point with band energies (20 atoms, 63 k-points, bands at 4 k-points): 33 s on 4 vCPUs (Intel Xeon).", "Our DFT code, r²SCAN DFPT Γ-point phonons, permittivity and Born charges with their ground state (20 atoms, 36 k-points): 3.6 min on 16 vCPUs (AMD EPYC).", "pydefect, finite-size charge corrections, 13 runs: 2 to 4 s each on 4 vCPUs, summing to 33 s.", "Our DFT code, r²SCAN single point, 4 runs (1 k-point): from 19 s (80 atoms) to 32 s (81 atoms, spin-polarised, charged cell) on 16 vCPUs (Intel Xeon), summing to 90 s.", "Its runs, timed or not, include those on the perfect crystal, and any on an element, but not those behind its hull of competing phases."]}}